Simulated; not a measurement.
{"formula": "W4O4(PO4)5", "space_group": "Cc", "property": "relaxed structure and formation energy", "method": {"name": "r²SCAN+U (U = 3 eV on W)", "program": "dft", "known_error": "On oxides and halides with a U in our tests, it missed measured formation enthalpies by 0.03 eV per atom and volumes by 1% on average. Its competing phases and elements may have used any of our builds. Put on one zero, their energies agreed within 0.13 meV per atom in nine of ten, but about one magnetic run in fifty ended in another state."}, "notes": ["The values with spin–orbit coupling rest on a further run, with no atom moved and the spins started along c. All the others leave it out.", "The hull is built from a list of measured and predicted phases of these elements, in the same method. Most of those were relaxed by a learned potential and then loosely by DFT, which in a few left the potential's cell as it was.", "The energies of the metals with a U, and of O₂, F₂ and Cl₂, each have a shift that is fitted to measured formation enthalpies.", "A label such as W1 counts that element's sites, in the structure's order.", "The formation energy is relative to W's fitted energy, black P (measured enthalpies usually start from red P or else from white P, which lies higher) and O₂'s fitted energy.", "Our list of phases has no other structure of this formula, so none was compared.", "The relaxed crystal is itself among the listed phases, one from the Materials Project.", "The formation energy isn't corrected for spin–orbit coupling.", "The gap in r²SCAN+U may be too narrow, but a U on Mo or W can also open a gap in a crystal that is really a metal.", "The magnetic orders were compared without spin–orbit coupling, which is strong on W, and can change which is lowest.", "r²SCAN+U can choose the wrong magnetic order, or give one to a crystal that really has none.", "A U can give moments to a compound with one d electron that really has none, as it does the metal SrVO₃, and VO₂, whose ions really pair."], "caution": "Some of these results are doubtful; see the notes after them.", "structure": {"cell": {"a": 17.459, "b": 8.35, "c": 14.994, "beta": 119.39}, "sites": [["W", "4a", 0, 0.1855, 0], ["W", "4a", 0.0592, 0.3046, 0.3285], ["W", "4a", 0.2608, 0.3058, 0.8047], ["W", "4a", 0.3165, 0.1918, 0.1305], ["P", "4a", 0.1454, 0.3261, 0.9175], ["P", "4a", 0.1588, 0.0996, 0.5657], ["P", "4a", 0.172, 0.3288, 0.215], ["P", "4a", 0.4054, 0.0079, 0.8548], ["P", "4a", 0.4128, 0.4881, 0.7743], ["O", "4a", -0.0018, 0.0959, 0.2938], ["O", "4a", 0.067, 0.2504, 0.9159], ["O", "4a", 0.0785, 0.0055, 0.0457], ["O", "4a", 0.0912, 0.31, 0.1065], ["O", "4a", 0.1286, 0.4927, 0.3924], ["O", "4a", 0.1358, 0.1963, 0.4706], ["O", "4a", 0.1475, 0.2443, 0.2914], ["O", "4a", 0.169, 0.2405, 0.8448], ["O", "4a", 0.1809, 0.4937, 0.7369], ["O", "4a", 0.1839, 0.1977, 0.6597], ["O", "4a", 0.2258, 0.3241, 0.0282], ["O", "4a", 0.2349, 0.0159, 0.0837], ["O", "4a", 0.2518, 0.2513, 0.2209], ["O", "4a", 0.323, 0.0878, 0.8405], ["O", "4a", 0.3278, 0.3889, 0.9197], ["O", "4a", 0.3396, 0.3673, 0.7427], ["O", "4a", 0.3688, 0.1361, 0.0668], ["O", "4a", 0.3903, 0.0775, 0.2562], ["O", "4a", 0.3885, 0.3828, 0.1916], ["O", "4a", 0.4286, 0.4262, 0.3728], ["O", "4a", 0.4339, 0.1196, 0.4394], ["O", "4a", 0.4444, 0.3651, 0.5611], ["O", "4a", 0.4819, 0.1268, 0.8848], ["O", "4a", 0.492, 0.1129, 0.7133]], "relaxed_in": "r²SCAN+U (U = 3 eV on W)", "before_relaxation": {"source": "a calculated one from the Materials Project", "space_group": "Cc", "cell": {"a": 17.204, "b": 8.518, "c": 15.422, "beta": 119.18}, "sites": [["W", "4a", 0, 0.1856, 0], ["W", "4a", 0.0681, 0.304, 0.3388], ["W", "4a", 0.2611, 0.3044, 0.8003], ["W", "4a", 0.3271, 0.1906, 0.1369], ["P", "4a", 0.1537, 0.3266, 0.9226], ["P", "4a", 0.164, 0.0982, 0.5684], ["P", "4a", 0.1737, 0.3294, 0.2154], ["P", "4a", 0.4082, 0.0054, 0.8579], ["P", "4a", 0.4192, 0.4914, 0.7782], ["O", "4a", 0.0079, 0.0931, 0.3043], ["O", "4a", 0.0759, 0.2567, 0.9291], ["O", "4a", 0.0811, 0.0049, 0.0452], ["O", "4a", 0.0874, 0.3041, 0.114], ["O", "4a", 0.1392, 0.4933, 0.4009], ["O", "4a", 0.1443, 0.1972, 0.4772], ["O", "4a", 0.158, 0.2477, 0.298], ["O", "4a", 0.1679, 0.2414, 0.8438], ["O", "4a", 0.181, 0.4943, 0.7332], ["O", "4a", 0.1853, 0.1956, 0.6592], ["O", "4a", 0.2399, 0.3175, 0.0267], ["O", "4a", 0.2433, 0.0131, 0.0881], ["O", "4a", 0.253, 0.2557, 0.2138], ["O", "4a", 0.3218, 0.0838, 0.837], ["O", "4a", 0.3333, 0.3819, 0.9164], ["O", "4a", 0.3436, 0.373, 0.742], ["O", "4a", 0.3903, 0.1301, 0.0843], ["O", "4a", 0.3983, 0.0816, 0.2644], ["O", "4a", 0.3995, 0.3826, 0.1974], ["O", "4a", 0.4304, 0.4201, 0.3715], ["O", "4a", 0.4327, 0.1187, 0.441], ["O", "4a", 0.4349, 0.372, 0.5509], ["O", "4a", 0.4869, 0.1237, 0.8917], ["O", "4a", 0.4962, 0.1189, 0.7233]]}}, "values": {"formation_energy_eV_per_atom": -2.299, "energy_above_hull_meV_per_atom": 7, "band_gap_eV": 1.54, "gap_is_direct": true, "least_direct_gap_eV": 1.54, "density_g_per_cm3": 4.44, "volume_Å3_per_atom": 14.43, "magnetic_order": "ferromagnetic", "kind_of_order_is_decided_in_this_method": false, "net_moment_μB_per_formula_unit": 1.0, "band_gap_with_spin_orbit_eV": 1.49, "dimensions_of_bonding": 3, "is_polar": true, "nearest_neighbours_Å": {"P–O": 1.5, "W–O": 1.68}, "neighbours": {"W1 and W2": "6 O (1 at 1.68 to 1.69 and 5 at 1.92 to 2.17 Å) [WO₆ octahedron, uneven bonds, angles 79 to 99°]", "W3": "6 O (1 at 1.69 and 5 at 2.01 to 2.12 Å) [WO₆ octahedron, uneven bonds, angles 83 to 99°]", "W4": "6 O (1 at 1.68, 4 at 1.92 to 1.96 and 1 at 2.20 Å) [WO₆ octahedron, uneven bonds, angles 79 to 100°]", "P1, P2, P3, P4 and P5": "4 O at 1.50 to 1.57 Å", "O1, O2, O6, O7, O8, O9, O10, O14, O16, O19, O21 and O23": "1 P at 1.50 to 1.57 Å and 1 W at 1.94 to 2.17 Å (P–O–W 128 to 161°)", "O3, O4, O5, O11, O12, O18 and O20": "1 P at 1.54 to 1.56 Å and 1 W at 1.92 to 1.93 Å (P–O–W 144 to 163°)", "O13": "1 P at 1.50 Å and 1 W at 2.20 Å (P–O–W 143°)", "O15, O17, O22 and O24": "1 W at 1.68 to 1.69 Å"}, "lowest_mixture_of_other_formulas": [{"formula": "W2O3(PO4)2", "space_group": "Pnma", "share_of_atoms": 0.682, "formation_energy_eV_per_atom": -2.304, "structure_is_from": "the Materials Project"}, {"formula": "WO(P2O7)", "space_group": "C2/m", "share_of_atoms": 0.167, "formation_energy_eV_per_atom": -2.291, "structure_is_from": "the Materials Project"}, {"formula": "WP2O7", "space_group": "P2_1", "share_of_atoms": 0.151, "formation_energy_eV_per_atom": -2.334, "structure_is_from": "the Materials Project"}], "energy_above_that_mixture_meV_per_atom": 7}, "notes_on_the_results": {"notes": ["DFT reaches this structure both by itself and after a learned potential has taken the relaxation's first steps. No distortion of lower symmetry was looked for, except any that an order of spins or orbitals brings, so the crystal may be unstable against one.", "Through its 6 O, each W shares corners with 5 P. Through its 4 O, each P shares corners with 4 W.", "The magnetic order is undecided, since the lowest states are too close to rank with confidence. The spins lie 8.2 Å or more apart and hardly couple, so they would be paramagnetic at all but the lowest temperatures.", "Occupations of the d shells' natural orbitals, out of 1 for each spin, with U = 3 eV on W: W1, 0.40, 0.38, 0.37, 0.34, 0.27 in both spins; W2, 0.40, 0.37, 0.36, 0.35, 0.28 in both spins; W3, majority 0.97, 0.39, 0.34 × 2, 0.29 and minority 0.37, 0.30, 0.29 × 2, 0.14; W4, 0.40, 0.37 × 2, 0.34, 0.28 in both spins.", "The electrons with a U may settle in several states, and this is the lowest that a search found in this cell.", "The band gap is direct, at the zone-boundary point k = (0.5, 0.5, 0). Both edges of the gap belong to the majority spin. Here k is in the reciprocal axes of the conventional cell."]}, "run_times": {"relaxation_and_ground_state": ["The learned potential PET-MAD, first guess at the structure, which DFT may not use (66 atoms): 37 s on 4 vCPUs (AMD EPYC).", "r²SCAN+U single point, 20 runs: from 16 s (66 atoms, 12 k-points, light settings) to 2.4 min (66 atoms, 48 k-points, spin-polarised) on 16 vCPUs (AMD EPYC), summing to 18 min.", "r²SCAN+U search for the lowest filling of the orbitals, 2 runs (66 atoms, 3 k-points, spin-polarised, light settings): 77 s to 7.4 min each on 4 vCPUs (AMD EPYC).", "r²SCAN+U search for the lowest filling of the orbitals (66 atoms, 3 k-points, spin-polarised, light settings): 2.4 min on 16 vCPUs (AMD EPYC).", "r²SCAN+U relaxation, 2 runs (66 atoms, 12 k-points, spin-polarised): 90 s (10 steps) and 93 s (9 steps) on 16 vCPUs (AMD EPYC).", "r²SCAN+U single point with band energies, 3 runs (66 atoms, spin-polarised): from 52 s (12 k-points, bands at 11 k-points) to 3.6 min (48 k-points, bands at 64 k-points) on 16 vCPUs (AMD EPYC), summing to 7.6 min.", "r²SCAN+U+SOC single point with band energies (66 atoms, 12 k-points, bands at 11 k-points): 2.7 min on 16 vCPUs (AMD EPYC).", "Together these used 9.7 vCPU-hours."]}}